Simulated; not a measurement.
{"formula": "RbLaNb2O7", "space_group": "Imma", "property": "lattice thermal conductivity", "of": {"temperature_K": 300}, "method": {"name": "harmonic phonons by finite displacements in r²SCAN", "program": "Our DFT code for the forces and phonopy 4.13 for the interpolation, with our own scripts for the force constants and sums", "known_error": "In our tests of r²SCAN, 11 of 136 crystals with a measured structure had an imaginary mode, and in 7 crystals whose lowest mode was at 20i to 73i cm⁻¹, VASP's lay within 9 cm⁻¹ of it."}, "notes": ["The remaining notes are on the crystal's structure and ground state.", "The gap in r²SCAN is typically 20 to 30% too narrow, by our tests."], "caution": "Some of these results are doubtful; see the notes after them.", "values": {"conductivity_W_per_m_K": null}, "structure": {"cell": {"a": 5.481, "b": 22.207, "c": 5.519}, "sites": [["Rb", "4a", 0, 0, 0], ["La", "4e", 0, 0.25, 0.013], ["Nb", "8h", 0, 0.1468, 0.5045], ["O", "4e", 0, 0.25, 0.4395], ["O", "8g", 0.25, 0.1559, 0.25], ["O", "8g", 0.25, 0.6748, 0.25], ["O", "8h", 0, 0.068, 0.5495]], "relaxed_in": "r²SCAN", "starting_structure": "a calculated one from the Materials Project"}, "ground_state": {"method": "r²SCAN", "program": "our DFT code", "energy_above_hull_meV_per_atom": 11, "magnetic_order": "none"}, "notes_on_the_results": {"notes": ["No conductivity was calculated, since the Boltzmann equation needs every phonon to be real.", "There are imaginary modes at 2 of the 5 wavevectors that were calculated. The lowest calculated mode is 74i cm⁻¹ at Γ. It has 85% of its kinetic energy on O and 14% on La. O moves furthest. So the crystal would distort at 0 K, unless zero-point motion prevents it. Heat can make such a structure stable, which harmonic phonons can't show."]}, "run_times": {"this_property": ["Our DFT code, r²SCAN single point (22 atoms, 72 k-points): 26 s on 4 vCPUs (AMD EPYC).", "Our DFT code, r²SCAN single point, 92 runs: from 9 s (22 atoms, 72 k-points) to 47 s (44 atoms, 36 k-points) on 16 vCPUs, summing to 39 min.", "Our DFT code, r²SCAN DFPT permittivity and Born charges with their ground state (22 atoms, 48 k-points, further k-points of its own for the field's response): 24 s on 16 vCPUs (AMD EPYC).", "phonopy, phonon spectrum and thermal properties from given force constants (22 atoms): 11 s on 4 vCPUs (AMD EPYC).", "phonopy, phonon density of states from given force constants (22 atoms): 4 s on 4 vCPUs (AMD EPYC).", "Together these used 11 vCPU-hours."]}}